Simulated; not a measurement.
{"formula": "C20H36NiS8", "space_group": "P-1", "property": "band gap under pressure", "method": {"name": "r²SCAN+rVV10, from cells of slightly less and more volume with the shape and atoms relaxed, at 0 K", "program": "dft", "known_error": "In our tests of r²SCAN on nine mostly stiff crystals without moments, the gap's dE/d ln V was on average 1.0 eV from the measured one and its dE/dP 7 meV per GPa, though a soft crystal's error per GPa can be many times that."}, "notes": ["Its molecules, chains or layers are only weakly bound to one another, so the modulus, and any slope per GPa, is rough."], "caution": "Some of these results are doubtful; see the notes after them.", "values": {"gap_slope_with_pressure_meV_per_GPa": -137, "gap_slope_with_log_volume_eV": 1.22, "least_direct_gap_slope_with_log_volume_eV": 0.37, "hydrostatic_bulk_modulus_GPa": 8.9}, "structure": {"cell": {"a": 5.493, "b": 8.552, "c": 14.576, "alpha": 101.31, "beta": 91.88, "gamma": 98.75}, "sites": [["Ni", "1a", 0, 0, 0], ["C", "2i", 0.0413, 0.0129, 0.7937], ["C", "2i", 0.0917, 0.5309, 0.8692], ["C", "2i", 0.1204, 0.5697, 0.1967], ["C", "2i", 0.2534, 0.1167, 0.8371], ["C", "2i", 0.2484, 0.6448, 0.4391], ["C", "2i", 0.2795, 0.6212, 0.8158], ["C", "2i", 0.2973, 0.168, 0.3458], ["C", "2i", 0.3106, 0.6619, 0.1452], ["C", "2i", 0.3616, 0.6775, 0.5389], ["C", "2i", 0.3952, 0.2046, 0.4477], ["H", "2i", 0.0201, 0.617, 0.9234], ["H", "2i", 0.0466, 0.6544, 0.2509], ["H", "2i", 0.0808, 0.5545, 0.4286], ["H", "2i", 0.1796, 0.4514, 0.9056], ["H", "2i", 0.1962, 0.7063, 0.7826], ["H", "2i", 0.2091, 0.4897, 0.2324], ["H", "2i", 0.2004, 0.7549, 0.4209], ["H", "2i", 0.2264, 0.7386, 0.1059], ["H", "2i", 0.2329, 0.7277, 0.5879], ["H", "2i", 0.2557, 0.2767, 0.3239], ["H", "2i", 0.26, 0.2548, 0.4937], ["H", "2i", 0.3507, 0.5369, 0.7607], ["H", "2i", 0.3781, 0.6008, 0.3887], ["H", "2i", 0.393, 0.5645, 0.5583], ["H", "2i", 0.435, 0.6903, 0.8621], ["H", "2i", 0.4037, 0.5796, 0.0966], ["H", "2i", 0.4332, 0.1183, 0.3003], ["H", "2i", 0.4252, 0.0924, 0.4686], ["S", "2i", 0.0179, 0.019, 0.3274], ["S", "2i", 0.1569, 0.0797, 0.1385], ["S", "2i", 0.3026, 0.146, 0.9559], ["S", "2i", 0.4603, 0.2096, 0.7689]], "relaxed_in": "r²SCAN+rVV10", "starting_structure": "a measured one from the Crystallography Open Database"}, "ground_state": {"method": "r²SCAN+rVV10", "program": "dft", "energy_above_hull_meV_per_atom": 78, "band_gap_eV": 0.53, "magnetic_order": "none"}, "notes_on_the_results": {"notes": ["With 2% less and more volume (steps of 0.02 in ln V), and the shape and atoms relaxed, the pressure changes by +0.19 and −0.16 GPa, which is a bulk modulus of 8.9 GPa. Each 1% of volume changes a by 0.17%, b by 0.34% and c by 0.51%, and the angles too.", "The r²SCAN+rVV10 gap changes by −26 meV when squeezed and by +23 meV when stretched, so dE/d ln V is 1.22 eV and dE/dP is −137.4 meV per GPa.", "The least direct gap changes by −8 meV when squeezed and by +7 meV when stretched, so its dE/d ln V is 0.37 eV and its dE/dP is −41.9 meV per GPa.", "A slope of under 1 eV in the volume is within the method's error, so even its sign is unsure.", "The remaining notes are on the crystal's structure and ground state.", "Its volume ends 5% smaller than in the measured structure from which it began. The calculation leaves out thermal and zero-point expansion.", "In our tests on crystals of molecules, so narrow a gap in r²SCAN+rVV10 was typically 40 to 50% narrower than HSE06's."]}, "run_times": {"this_property": ["r²SCAN+rVV10 relaxation in a fixed cell, 11 runs (65 atoms, 80 k-points): from 48 s (1 step) to 2.7 min (9 steps) on 16 vCPUs (Intel Xeon), summing to 21 min.", "r²SCAN+rVV10 single point with band energies, 3 runs (65 atoms, 36 k-points, bands at 53 k-points): 32 to 42 s each on 16 vCPUs (Intel Xeon), summing to 1.9 min.", "Together these used 6.0 vCPU-hours."]}}